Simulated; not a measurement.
{"formula": "Cr3H9S2O15", "space_group": "P1", "property": "effective masses", "method": {"name": "r²SCAN+U+rVV10 without spin–orbit coupling or phonons, as the bare bands' conductivity masses, averaged over each edge's carriers at 300 K", "program": "The DFT code and BoltzTraP2 26.3.1"}, "notes": ["A carrier's mass is the harmonic mean over directions.", "The distance to the next band is the least at one k-point, among the states within 0.1 eV of the edge.", "The moments are held in their order, which a real crystal may have lost at 300 K. Another order, even of nearly the same energy, can halve or double a heavy mass.", "Values are capped at 50 mₑ. A heavier mass is only rough, and the interpolation's noise can make it far too light.", "These masses can depend strongly on the U, and with the same U two codes differed by a quarter in one of our tests. Real carriers in such a crystal may hop as small polarons, which are left out.", "The remaining notes are on the crystal's structure and ground state.", "In our tests on oxides, the gap in r²SCAN with a U missed measured ones by 0.5 eV on average, and was about as often too wide as too narrow.", "r²SCAN+U+rVV10 can choose the wrong magnetic order, or give one to a crystal that really has none."], "caution": "Some of these results are doubtful; see the notes after them.", "structure": {"cell": {"a": 6.951, "b": 6.97, "c": 6.973, "alpha": 62.8, "beta": 62.34, "gamma": 62.79}, "sites": [["Cr", "1a", 0, 0, 0], ["Cr", "1a", 0.0006, 0.5027, 0.4945], ["Cr", "1a", 0.4969, 0.0075, 0.4958], ["H", "1a", 0.1453, 0.9274, 0.461], ["H", "1a", 0.2846, 0.692, 0.1857], ["H", "1a", 0.3068, 0.7173, 0.8047], ["H", "1a", 0.3065, 0.3071, 0.214], ["H", "1a", 0.6869, 0.6995, 0.7833], ["H", "1a", 0.7055, 0.28, 0.2026], ["H", "1a", 0.7143, 0.3037, 0.8091], ["H", "1a", 0.8895, 0.9018, 0.5645], ["H", "1a", 0.9377, 0.098, 0.6067], ["S", "1a", 0.306, 0.314, 0.8031], ["S", "1a", 0.6848, 0.6957, 0.1933], ["O", "1a", 0.1185, 0.7377, 0.2338], ["O", "1a", 0.1634, 0.1743, 0.9976], ["O", "1a", 0.1657, 0.5077, 0.6622], ["O", "1a", 0.2604, 0.2664, 0.3789], ["O", "1a", 0.2689, 0.8807, 0.766], ["O", "1a", 0.3934, 0.4024, 0.8901], ["O", "1a", 0.503, 0.1749, 0.6602], ["O", "1a", 0.486, 0.8372, 0.3352], ["O", "1a", 0.5995, 0.6065, 0.1055], ["O", "1a", 0.7249, 0.1258, 0.2222], ["O", "1a", 0.7463, 0.7522, 0.617], ["O", "1a", 0.8225, 0.5047, 0.3365], ["O", "1a", 0.8274, 0.8355, -0.0011], ["O", "1a", 0.8812, 0.2523, 0.7489], ["O", "1a", 0.9819, 0.0088, 0.5025]], "relaxed_in": "r²SCAN+U+rVV10 (U = 1 eV on Cr)", "starting_structure": "a guess, made by putting other elements into another crystal's structure, and relaxing or resizing it with learned potentials"}, "values": {"electron_mass_mₑ": 8.1, "electron_masses_by_direction_mₑ": {"at 6° from [1−11]": 5.3, "at 18° from [1−1−1]": 9.5, "at 20° from [11−1]": 13}, "electron_mass_within_layers_mₑ": 8.2, "electron_density_of_states_mass_mₑ": 4.8, "effective_density_of_conduction_states_at_300_K_per_cm3": 2.6e+20, "distance_to_the_next_conduction_band_of_its_spin_eV": 0.09, "hole_mass_mₑ": 48, "hole_masses_by_direction_mₑ": {"at 10° from [1−10]": 36, "at 15° from the normal to the ab plane": 41, "at 18° from [110]": "over 50"}, "hole_mass_within_layers_mₑ": 43, "hole_density_of_states_mass_mₑ": 18, "effective_density_of_valence_states_at_300_K_per_cm3": 2e+21, "distance_to_the_next_valence_band_of_its_spin_eV": 0.01}, "ground_state": {"method": "r²SCAN+U+rVV10", "program": "dft", "energy_above_hull_meV_per_atom": 0, "magnetic_order": "antiferromagnetic"}, "notes_on_the_results": {"notes": ["Holes: 36.1 mₑ at 10° from [1−10], 40.7 at 15° from the normal to the ab plane and 100 at 18° from [110], with a harmonic mean of 48.3. Within the layers the mass runs from 36.2 mₑ at 14° from [1−10] to 52 at 17° from [01−1], with a harmonic mean of 42.6, or 42.0 with the heavier counted as 50. Their density-of-states mass, with all bands and valleys, is 18.3 mₑ. At the edge's own wavevector, the next band of its spin lies 0.12 eV lower. Among the states within 0.1 eV of the edge, that vertical distance falls to about 0.01 eV.", "The magnetic cell is twice as large as the crystal's primitive cell. That folds the bands, so the next band can be the same one, brought from another wavevector."], "on_the_method": {"known_error": "We have no test on magnets or on bands as narrow as its electrons' and holes', whose masses depend strongly on the functional and the U, and whose real carriers often hop as small polarons."}}, "run_times": {"this_property": ["r²SCAN+U+rVV10 single point with band energies, 4 runs (58 atoms, 90 k-points, spin-polarised): from 4.8 min (bands at 56 k-points) to 16 min (bands at 320 k-points) on 16 vCPUs (Intel Xeon), summing to 48 min.", "BoltzTraP2, band interpolation and Boltzmann transport (58 atoms, 20 bands, 315 irreducible k-points): 6 s on 4 vCPUs (Intel Xeon).", "Together these used 13 vCPU-hours."]}}